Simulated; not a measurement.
{"formula": "Cu2ZnSiSe2S2", "space_group": "C2", "property": "point defect", "of": {"defect": "P on Si's site"}, "method": {"name": "HSE06 supercell at one k-point, with the atoms held where r²SCAN left them after a search in PBEsol, and corrected for its size", "program": "VASP 6.6.1, with our DFT code for the band gap and the permittivities, and pydefect 0.10.1 for the correction"}, "notes": ["Charges from +1 to −3 were calculated, in a supercell of 48 atoms whose images lie 10.1 Å apart. There, at one mean-value k-point, away from Γ, VASP relaxed 19 defect structures with PBEsol, and then, with r²SCAN, the best at each charge that the defect held. A relaxation stops, often at its first step in the second functional, once it is predicted to gain under 4 meV more in the first or 8 meV in the second, and that gain is counted. One that runs out of steps may have up to 50 meV left. The size correction (after Kumagai and Oba) uses a static permittivity of 9.2 to 10.2 by axis.", "Only the nearest neighbours are listed, so longer bonds may be left out.", "The remaining notes are on the crystal's structure and ground state.", "r²SCAN puts Cu's and Ag's filled d levels too high, so such a compound's gap is typically 0.6 to 1.1 eV too narrow, and can close."], "caution": "Some of these results are doubtful; see the notes after them.", "structure": {"cell": {"a": 12.006, "b": 5.363, "c": 5.373, "beta": 116.04}, "sites": [["Cu", "4c", 0.2502, 0, 0.2811], ["Zn", "2a", 0, 0.4911, 0], ["Si", "2b", 0, 0.0148, 0.5], ["Se", "4c", 0.1277, 0.7682, 0.8631], ["S", "4c", 0.1204, 0.2381, 0.3859]], "relaxed_in": "r²SCAN", "starting_structure": "a calculated one from the Open Quantum Materials Database"}, "values": {"host_band_gap_eV": 2.06, "stable_charges": [1, 0, -1], "transition_levels": [{"charges": "+1/0", "above_valence_band_eV": 1.35, "below_conduction_band_eV": 0.71}, {"charges": "0/-1", "above_valence_band_eV": 1.53, "below_conduction_band_eV": 0.52}]}, "ground_state": {"method": "r²SCAN", "program": "our DFT code", "energy_above_hull_meV_per_atom": 10, "magnetic_order": "none"}, "notes_on_the_results": {"notes": ["VASP then ran HSE06 on four of the defect's structures and on the perfect cell, with the atoms held. Those are the states that were stable in r²SCAN or might become so, and the hybrid hasn't tested any other charge. The valence-band top is the perfect cell's highest level, moved by r²SCAN's step from its k-point to the true top, and the gap of 2.1 eV is HSE06's by our DFT code.", "As the Fermi level rises through the gap, the defect's charge goes from +1 to 0, then −1. (+1/0) lies 1.35 eV above the valence-band top and 0.71 eV below the conduction-band bottom. (0/−1) lies 1.53 eV above the valence-band top and 0.52 eV below the conduction-band bottom.", "Counting from the valence-band top, the study from r²SCAN's energies, in the same gap, has (+1/0) at 1.19 eV; (0/−1) at 1.46 eV.", "At a charge of +1, it has 2 S at 2.12 Å and 2 Se at 2.29 Å, where Si had 2 S at 2.16 Å and 2 Se at 2.30 Å. At a charge of 0, with one unpaired electron and 76% of the atoms' spin on two S, one P and two Se, it has 2 S at 2.26 Å and 2 Se at 2.39 Å, where Si had 2 S at 2.16 Å and 2 Se at 2.30 Å. At a charge of −1, it has 2 S at 2.42 Å and 2 Se at 2.46 Å, where Si had 2 S at 2.16 Å and 2 Se at 2.30 Å.", "The charge 0 is stable by only 0.09 eV, which is within this method's error, so it may not be stable at all."], "on_the_method": {"known_error": "Twenty donors' levels were 0.13 eV from measured ones on average, but the eight deeper than 0.1 eV were 0.3 off and the worst 1.2."}}, "run_times": {"this_property": ["Our DFT code, r²SCAN single point (8 atoms, 60 k-points): 18 s on 4 vCPUs (AMD EPYC 7R13).", "Our DFT code, HSE06 single point with band energies (8 atoms, 5×5×5 k-mesh, bands at 2 k-points): 68 s on 16 vCPUs (AMD EPYC).", "Our DFT code, r²SCAN single point with band energies (8 atoms, 128 k-points, bands at 4 k-points): 18 s on 4 vCPUs (Intel Xeon 6975P-C).", "Our DFT code, r²SCAN DFPT Γ-point phonons, permittivity and Born charges with their ground state (8 atoms, 128 k-points, further k-points of its own for the field's response): 6 s on one H100 GPU.", "pydefect, finite-size charge corrections, 23 runs: 2 to 3 s each on 4 vCPUs, summing to 47 s.", "Its runs, timed or not, include those on the perfect crystal, and the semilocal search for the defect's structures."]}}